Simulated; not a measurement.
{"formula": "Ta2O5", "space_group": "C2/c", "property": "point defect", "of": {"defect": "Sc on Ta's site"}, "method": {"name": "r²SCAN supercell at one k-point, searched from several starting structures in PBEsol, corrected for its size, and set against HSE06's band edges, with the energies of the states that are stable or nearly so from a larger supercell of 168 atoms", "program": "VASP 6.6.1, with our DFT code for the band edges and the permittivity, and pydefect 0.10.1 for the correction", "known_error": "This sort of defect wasn't checked systematically, but donors' levels deeper than 0.1 eV were 0.4 eV from measured ones on average, and anion vacancies' 0.6 eV; formation energies were 0.5 eV off for Schottky and Frenkel pairs, nearly all in halides, and a like calculation of neutral oxygen vacancies was 0.8 eV off; those tests had no larger supercell. This method failed a later check on 3d metals on a host atom's site, though it would have passed without the cases in Ge. It missed 8 of 35 measured levels, and we allowed at most a fifth. With each missed one put at a band edge, it was off by 19% of the gap on average, and a guess of mid-gap by 23%. That leaves out 10 more, which it hadn't been run for. Of the 19 in hosts other than Ge it missed 1, and was off by 10%, against that guess's 24%."}, "notes": ["Charges from 0 to −2 were calculated, in a supercell of 70 atoms whose images lie 9.7 Å apart. There, at one mean-value k-point, away from Γ, VASP relaxed 28 defect structures with PBEsol, and then, with r²SCAN, the best at each charge that the defect held. A relaxation stops, often at its first step in the second functional, once it is predicted to gain under 4 meV more in the first or 8 meV in the second, and that gain is counted. One that runs out of steps may have up to 50 meV left. The size correction (after Kumagai and Oba) uses a static permittivity of 20 to 47 by axis.", "The remaining notes are on the crystal's structure and ground state.", "In a wide-gap oxide of Ti, V, Nb, Ta, Mo or W, the gap in r²SCAN is typically 0 to 15% below the measured edge of absorption, by our tests."], "caution": "Some of these results are doubtful; see the notes after them.", "values": {"host_band_gap_eV": 4.69, "stable_charges": [0, -1, -2], "further_charges_may_be_stable": true, "transition_levels": [{"charges": "0/-1", "above_valence_band_eV": 0.93, "below_conduction_band_eV": 3.76}, {"charges": "-1/-2", "above_valence_band_eV": 1.15, "below_conduction_band_eV": 3.54}], "formation_energy_with_fermi_level_at_valence_band_top_eV": {"0": 4.0, "-1": 4.92, "-2": 6.07}, "formation_energy_with_fermi_level_in_mid_gap_eV": 1.38, "growth_for_these_energies": {"favours_the_defect": "most", "chemical_potentials_from_elements_at_0_K_eV": {"Sc": -8.42, "Ta": -8.07}, "in_equilibrium_with": ["O₂ gas at 1000 K and 1 bar", "solid ScTaO₄ from the Materials Project"]}, "unpaired_electrons": {"0": 0, "-1": 1, "-2": 0}, "capture_of_a_carrier": {"charge_before": -1, "captures": "electron", "zero_phonon_line_eV": 3.54, "relaxation_energy_eV": 1.44, "mean_phonon_energy_meV": 53, "huang_rhys_factor": 27.4, "classical_barrier_to_nonradiative_capture_eV": 0.77, "emission_peak_if_radiative_eV": 2.1, "emission_width_at_300_K_eV": 0.74}}, "structure": {"cell": {"a": 12.82, "b": 4.867, "c": 5.534, "beta": 103.83}, "sites": [["Ta", "8f", 0.1403, 0.2463, 0.2653], ["O", "4e", 0, 0.1032, 0.25], ["O", "8f", 0.1103, 0.4452, 0.975], ["O", "8f", 0.2049, 0.0707, 0.6276]], "relaxed_in": "r²SCAN", "starting_structure": "a calculated one from the Open Quantum Materials Database"}, "ground_state": {"method": "r²SCAN", "program": "our DFT code", "energy_above_hull_meV_per_atom": 0, "magnetic_order": "none"}, "notes_on_the_results": {"notes": ["Aligned by the mean electrostatic potential, HSE06's valence-band top lies 0.72 eV below r²SCAN's, and its conduction-band bottom 0.33 eV above r²SCAN's, whose gap is 3.64 eV with the supercell's settings. These values leave out spin–orbit coupling, which narrows the ground state's gap by 0.04 eV. Unless it is said below, a deep level stays put while those edges move, so its depth changes by that edge's shift.", "With r²SCAN, VASP also relaxed the states that are stable or nearly so in a larger supercell, of 168 atoms whose images lie 12.8 Å apart, and corrected them likewise. That changed their energies by +0.03 eV at 0, +0.03 eV at −1 and +0.06 eV at −2. The results include those changes, while the structures, the relaxation that follows a capture and any other state's energy are the first cell's. Counting from the valence-band top, the first cell alone gave (0/−1) at 0.93 eV; (−1/−2) at 1.12 eV.", "At a charge of −2, it has 6 O at 1.96 to 2.22 Å, where Ta had 6 O at 1.84 to 2.15 Å. At a charge of −1, with one unpaired electron and 72% of the atoms' spin on one O, it has 6 O at 2.01 to 2.20 Å, where Ta had 6 O at 1.84 to 2.15 Å. At a charge of 0, it has 6 O at 1.96 to 2.26 Å, where Ta had 6 O at 1.84 to 2.15 Å, and one O atom has moved 0.7 Å off its site, and two O have formed a bond of 1.50 Å.", "At a charge of −1 the defect can capture an electron from the conduction-band bottom, which frees 3.54 eV. The atoms then move, by 3.2 amu^½ Å in mass-weighted distance, and give 1.44 eV to phonons, so the emission peaks at 2.10 eV. Of that relaxation, 0.34 eV is the correction for the cell's size, mostly for the ions' polarisation beyond it. The motion and its forces are only those within the cell. By the forces that set off that motion, the phonons' mean energy is 53 meV, and so the Huang–Rhys factor is 27. That makes the band 0.65 eV wide at half its height in the cold, and 0.74 eV at 300 K. The two states' parabolas cross 0.77 eV up, which is the classical barrier to capture without light. Any error in HSE06's gap passes into these energies. Stiff modes rule the phonons' mean energy, so the Huang–Rhys factor is a lower bound. In our tests in GaN, this method's emission peaks were 0.15 to 0.9 eV too low.", "Where Sc has a partly filled d or f shell, its levels are less sure, since r²SCAN misplaces such a shell. No run was made at a positive charge, since the search stops where PBEsol shows no level of the defect's own for more holes, so such a state isn't ruled out.", "O₂ is taken as no richer than at 1000 K and 1 bar, and all else is at 0 K. With the Fermi level less than 1.66 eV below the conduction-band bottom its energy is below zero, so it would form until it had pushed the Fermi level back.", "The charge −1 is stable by only 0.11 eV, which is within this method's error, so it may not be stable at all. This Sc has no valence electron left to give once the defect's charge is −2, so at 0 the further holes are on the host's atoms. Only the nearest neighbours are listed, so longer bonds may be left out. In such a compound of Ta, HSE06's gap may be too wide as well as too narrow, and the levels' depths err with it. The edges' error also passes into the formation energies of charged states, and of those with a shallow or localised carrier.", "The functionals r²SCAN, HSE06 and DD-RSH-CAM agree that this defect can turn negative (an acceptor level), but not on its charges: in r²SCAN and DD-RSH-CAM it is stable at a charge of 0, −1 and −2; in HSE06 at 0 and −2. A level counts here however deep it is, and needn't dope the crystal. Further charges may be stable in each. Of the levels that can be compared, (−1/−2) differs most: r²SCAN and DD-RSH-CAM put it 25% and 37% of the way up their gaps, and differ by 12% of the gap. These results aren't independent: each hybrid starts from r²SCAN's structures and spins and tries no other charge, and r²SCAN takes HSE06's band edges.", "Across a series of dopants on Ta's site in this crystal, r²SCAN, HSE06 and DD-RSH-CAM mostly agree on the trend of the levels that all three give as values. Among 12 dopants, 37 pairs of those levels have the same charges and lie at least 5% of the gap apart in some functional, and all three put 31 of these pairs in the same order. That leaves out any level that one of them doesn't settle, on which they may agree less. On whether a dopant can turn positive, negative, both or neither anywhere in the gap, they agree for 11 of the 12 whose stable charges all three give."]}, "run_times": {"this_property": ["Our DFT code, r²SCAN single point (14 atoms, 60 k-points): 4 s on 4 vCPUs (AMD EPYC).", "Our DFT code, HSE06 single point with band energies (14 atoms, 36 k-points, bands at 7 k-points): 61 s on 16 vCPUs (AMD EPYC).", "Our DFT code, r²SCAN single point with band energies (14 atoms, 120 k-points, bands at 4 k-points): 8 s on 4 vCPUs (AMD EPYC).", "Our DFT code, r²SCAN DFPT Γ-point phonons, permittivity and Born charges with their ground state (14 atoms, 60 k-points, further k-points of its own for the field's response): 23 s on 16 vCPUs (AMD EPYC).", "pydefect, finite-size charge corrections, 13 runs: 2 to 3 s each on 4 vCPUs, summing to 31 s.", "Its runs, timed or not, include those on the perfect crystal, and any on an element, but not those behind its hull of competing phases."]}}